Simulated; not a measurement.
{"formula": "CaAg2MgCl6", "space_group": "R3", "property": "band gap", "method": {"name": "HSE06, without phonons or spin–orbit coupling, but for the values that name the coupling", "program": "dft"}, "values": {"band_gap_eV": 4.44, "gap_type": "direct", "valence_top_at": "Γ", "conduction_bottom_at": "Γ", "least_direct_gap_eV": 4.44, "band_gap_with_spin_orbit_eV": 4.37}, "structure": {"cell": {"a": 6.759, "c": 18.026}, "sites": [["Ag", "3a", 0, 0, 0], ["Ag", "3a", 0, 0, 0.4943], ["Ca", "3a", 0, 0, 0.2041], ["Mg", "3a", 0, 0, 0.7022], ["Cl", "9b", 0.0066, 0.3709, 0.4441], ["Cl", "9b", 0.0459, 0.6838, 0.2834]], "relaxed_in": "r²SCAN", "starting_structure": "a calculated one from the Alexandria database"}, "ground_state": {"method": "r²SCAN", "program": "dft", "energy_above_hull_meV_per_atom": 21, "band_gap_eV": 3.48, "magnetic_order": "none"}, "notes_on_the_results": {"notes": ["The gap with spin–orbit coupling is HSE06's, less the 0.07 eV that the coupling takes from the gap in r²SCAN on this structure."], "on_the_method": {"known_error": "In our tests on ten ionic halides to which it gave 4 to 6 eV, HSE06 was 1.1 to 2.6 eV narrower than the measured band gap."}}, "run_times": {"this_property": ["HSE06 single point with band energies (10 atoms, 25 k-points, bands at 3 k-points): 10 s on 16 vCPUs (AMD EPYC).", "r²SCAN+SOC single point with band energies (10 atoms, 50 k-points, with a search for the band edges over many further k-points): 28 s on 16 vCPUs (Intel Xeon).", "Together these used 10 vCPU-minutes.", "Of these, the runs added for a study of the band edges with spin–orbit coupling (methods run: r²SCAN+SOC) used 7.5 vCPU-minutes.", "A calculation may also rest on runs that weren't added for it."]}}